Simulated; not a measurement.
{"formula": "W2SeS3", "space_group": "P-6m2", "property": "piezoelectric response", "method": {"name": "r²SCAN+rVV10, from the Berry phases and stresses of strained cells, the Born charges and the vibrations at Γ, at 0 K, with the response to a field in r²SCAN", "program": "dft", "known_error": "In our tests of r²SCAN on three crystals like wurtzite, d₃₃ was 2 to 20% from the measured one, and a soft crystal's coefficients, or those whose electrons' and atoms' parts largely cancel, can be much further off."}, "notes": ["The coefficients are the independent ones of one domain, in Voigt's notation, with x along a and y in the plane of a and b. e is for a held strain, and d for a free crystal.", "The values leave out spin–orbit coupling.", "The remaining notes are on the crystal's structure and ground state.", "With spin–orbit coupling a gap in r²SCAN+rVV10 is usually too narrow, so it needn't be nearer the real one than the gap without."], "caution": "Some of these results are doubtful; see the notes after them.", "values": {"largest_longitudinal_e_C_per_m2": 0.0, "largest_longitudinal_d_pC_per_N": 0.0, "largest_shear_d_pC_per_N": 0.0, "size_of_hydrostatic_d_pC_per_N": 0.0, "largest_longitudinal_g_mV_m_per_N": 0.0, "largest_thickness_coupling_k2_percent": 0.0, "largest_shear_thickness_coupling_k2_percent": 0.0, "largest_clamped_film_e31f_C_per_m2": 0.0, "largest_harvesting_figure_GPa": 0.0, "e_C_per_m2": {"e22": 0.0}, "d_pC_per_N": {"d22": 0.0}, "elastic_constants_GPa": {"C11": 243, "C12": 54.6, "C13": 10.3, "C33": 49.0, "C44": 16.0}}, "structure": {"cell": {"a": 3.2, "c": 25.322}, "sites": [["W", "1a", 0, 0, 0], ["W", "1b", 0, 0, 0.5], ["W", "2h", "1/3", "2/3", 0.2457], ["Se", "2h", "1/3", "2/3", 0.4328], ["S", "2g", 0, 0, 0.1844], ["S", "2g", 0, 0, 0.307], ["S", "2h", "1/3", "2/3", 0.0613]], "relaxed_in": "r²SCAN+rVV10", "starting_structure": "a calculated one from the Alexandria database"}, "ground_state": {"method": "r²SCAN+rVV10", "program": "dft", "energy_above_hull_meV_per_atom": 10, "magnetic_order": "none"}, "notes_on_the_results": {"notes": ["The longitudinal e is largest in size along the lattice's [1 −1 0], at 0.00 C/m². Of that, +0.02 comes from the electrons with the atoms held, and −0.02 from the atoms' shifts.", "A plate's most nearly longitudinal thickness vibration has a coupling k² of under 0.1%, however the plate is cut. A shear thickness vibration's k² is under 0.1% in any cut.", "In a film that its substrate holds in the plane, the transverse coefficient e₃₁,f, which is the charge on its faces for a stretch in the plane, is up to 0.00 C/m² in size, with the film's normal along the lattice's [1 −1 0]. The harvesting figure e₃₁,f²/ε is under 0.1 GPa.", "In size, the largest longitudinal d is 0.0 pC/N, along the lattice's [1 −1 0]. The largest voltage coefficient g of a plate with electrodes on its faces, which is d over the free crystal's permittivity, both along its normal, is 0.0 mV m/N, along the lattice's [1 −1 0]. The largest shear coefficient of any cut is 0.0 pC/N in size, with the field along a, and the shear in a plane that contains the field. The crystal isn't polar, so an equal pressure on all sides gives no polarisation.", "No total e here reaches 0.1 C/m², and two programs' values can differ by 0.02 C/m², so e and the figures that follow from it are rough.", "The lowest vibration at Γ, at 16 cm⁻¹, is too near zero to tell whether the crystal would distort.", "The remaining notes are on the crystal's structure and ground state.", "The crystal's relaxation began in space group P3m1 with 12 atoms in the primitive cell, and ended within 0.03 Å of the higher symmetry of space group P-6m2.", "At its size, the gap in r²SCAN+rVV10 is typically 20 to 40% too narrow, by our tests, and can be under half the real one."]}, "run_times": {"this_property": ["r²SCAN+rVV10 finite-difference Γ-point phonons with their ground state (12 atoms, 200 k-points): 1.9 min on 16 vCPUs (AMD EPYC).", "r²SCAN DFPT permittivity and Born charges with their ground state (12 atoms, 200 k-points, 200-point k-mesh for the density and further k-points of its own for the field's response): 34 s on 16 vCPUs (AMD EPYC).", "r²SCAN+rVV10 single point with Berry-phase polarisation, 3 runs (12 atoms, 200 k-points): 66 s to 1.9 min each on 4 vCPUs, summing to 4.1 min.", "r²SCAN+rVV10 single point with Berry-phase polarisation, 2 runs (12 atoms, 200 k-points): 44 to 46 s each on 16 vCPUs (AMD EPYC).", "Together these used 81 vCPU-minutes."]}}